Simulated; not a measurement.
{"formula": "Mn3O4F2", "space_group": "C2/m", "property": "orbital make-up of the electronic states", "method": {"name": "r²SCAN+U (U = 1.7 eV on Mn), with Löwdin's projections of the states", "program": "our DFT code", "known_error": "In our tests on eleven compounds of Cr to Ni, VASP's U, which acts on other orbitals than our DFT code's, gave the d states 1 to 9 points more of the valence edge, in one made the lowest empty state another band's, and moved the d states' centre up by up to 0.4 eV and the anion's p down by up to 0.6 in the five where those were compared, while another choice of orbitals often changes a share by 10 to 60% of itself."}, "notes": ["Our DFT code projects the states on free atoms' orbitals, made orthogonal by Löwdin's method, and our own script averages over energy, so counts and shares are approximate.", "A shell's centre is the mean energy of the middle 80% of its filled states, over all its element's atoms, and its marks are the means around their 10% and 90% points. Its count includes its share of the bonds, so a formally empty shell has one too.", "What a shell has below the lowest energy that is counted, as in the 2s bands of N, O and F, is left out, so its count can be short.", "Energies are from the valence-band top, and states are counted down to −12 eV. A shell may have gaps between its marks, so its centre is a mean and needn't be a level. Weight in a distant band can pull a mark far out, and the centre too.", "The U lowers the filled states of the shell that it acts on and raises the empty ones, so these figures depend on its size.", "The shares of the highest filled and the lowest empty state are means over any states that are degenerate with them. Those within 0.3 eV can differ, since a flatter band nearby can outweigh that state.", "The rest of the states lies in shells that aren't named, such as most elements' outer s, or in no orbital, as between the atoms. Most metals' empty p shells aren't projected on, so their neighbours' counts and shares take in part of that weight.", "The remaining notes are on the crystal's structure and ground state.", "In our tests on oxides, the gap in r²SCAN with a U missed measured ones by 0.5 eV on average, and was about as often too wide as too narrow.", "r²SCAN+U can choose the wrong magnetic order, or give one to a crystal that really has none."], "caution": "The crystal's structure or ground state is in some doubt; see the notes after the results.", "values": {"filled_shells": {"Mn 3d": {"electrons_per_atom": 4.8, "centre_eV": -3.66, "lower_mark_eV": -6.1, "upper_mark_eV": -0.8}, "O 2p": {"electrons_per_atom": 5.0, "centre_eV": -2.97, "lower_mark_eV": -5.7, "upper_mark_eV": -0.6}, "F 2p": {"electrons_per_atom": 5.7, "centre_eV": -4.89, "lower_mark_eV": -6.6, "upper_mark_eV": -2.4}}, "shares_within_0.3_eV_of_the_valence_band_top_percent": {"O 2p": 45, "Mn 3d": 40, "F 2p": 12, "the rest": 3}, "shares_within_0.3_eV_of_the_conduction_band_bottom_percent": {"Mn 3d": 67, "O 2p": 14, "F 2p": 10, "the rest": 9}, "shares_of_the_highest_filled_state_percent": {"O 2p": 63, "Mn 3d": 27, "F 2p": 8, "the rest": 2}, "shares_of_the_lowest_empty_state_percent": {"Mn 3d": 72, "F 2p": 11, "O 2p": 7, "the rest": 10}, "other_spins_edge_below_the_valence_band_top_eV": 0.04, "other_spins_edge_above_the_conduction_band_bottom_eV": 1.44, "top_and_bottom_have_opposite_spins": false}, "structure": {"cell": {"a": 6.67, "b": 6.202, "c": 8.919, "beta": 90.74}, "sites": [["Mn", "2a", 0, 0, 0], ["Mn", "2d", 0, 0.5, 0.5], ["Mn", "4i", 0.0091, 0, 0.6762], ["Mn", "4i", 0.4765, 0, 0.8341], ["O", "4g", 0, 0.3073, 0], ["O", "4i", 0.1905, 0, 0.8386], ["O", "8j", 0.0134, 0.3054, 0.3296], ["F", "4i", 0.1862, 0, 0.4866], ["F", "4i", 0.2314, 0, 0.1672]], "relaxed_in": "r²SCAN+U (U = 1.7 eV on Mn)", "starting_structure": "a calculated one from the Materials Project"}, "ground_state": {"method": "r²SCAN+U", "program": "our DFT code", "energy_above_hull_meV_per_atom": 40, "magnetic_order": "ferrimagnetic"}, "notes_on_the_results": {"notes": ["The remaining notes are on the crystal's structure and ground state.", "The electrons with a U may settle in several states, and this is the lowest that a search found in this cell."]}, "run_times": {"this_property": ["Our DFT code, r²SCAN+U single point with density of states (18 atoms, 196 k-points, 1,008-point k-mesh for the density of states, spin-polarised): 3.0 min on 16 vCPUs (Intel Xeon)."]}}